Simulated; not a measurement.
{"formula": "ScFeSi2", "space_group": "Pbam", "property": "electric field gradients and quadrupole couplings", "method": {"name": "r²SCAN", "program": "dft", "known_error": "In our tests on 74 crystals, none a known magnet or with a U, 83 quadrupole couplings lay typically 10% from the measured ones, but small ones can be far off, and in four salts with nearly degenerate d orbitals Fe's Mössbauer splittings were mostly 1.6 to 3 times too large."}, "notes": ["The gradients are for atoms at rest. Vzz is the tensor's principal value of largest size. A coupling is the size of eQVzz/h, for the isotope's tabulated quadrupole moment Q (Stone, IAEA, INDC(NDS)-0833, 2021). A site's number counts its element's sites in the structure's order.", "The gradients are those of the magnetic state, whose order, uneven filling of the orbitals or slight distortion can give a site a gradient or an asymmetry that the structure's symmetry forbids. Where it makes a site's atoms differ, the largest is given. An NQR line leaves out the hyperfine field of that order, which would split it.", "The remaining notes are on the crystal's structure and ground state.", "A real form can lie above another if it is made at high pressure or temperature. DFT can also misrank two forms, as r²SCAN puts rutile above anatase, and hcp Co above bcc.", "r²SCAN puts the magnetic metals Cr, Fe and Co too low in energy beside many of their compounds, so one that has been made can seem unstable, most of all where that element is among its competing phases.", "r²SCAN can give a metal moments that are too large, or that the real one lacks, and can choose the wrong order."], "caution": "The crystal's structure or ground state is in some doubt; see the notes after the results.", "structure": {"cell": {"a": 8.977, "b": 9.674, "c": 7.85}, "sites": [["Sc", "4g", 0.1681, 0.1787, 0], ["Sc", "8i", 0.1719, 0.4544, 0.2439], ["Fe", "4e", 0, 0, 0.2454], ["Fe", "8i", 0.0832, 0.7503, 0.2504], ["Si", "4g", 0.0392, 0.6229, 0], ["Si", "4g", 0.1257, 0.8949, 0], ["Si", "4h", 0.0395, 0.629, 0.5], ["Si", "4h", 0.1128, 0.9021, 0.5], ["Si", "8i", 0.1642, 0.1814, 0.3506]], "relaxed_in": "r²SCAN", "starting_structure": "a calculated one from the Materials Project"}, "values": {"sites": {"Sc1": {"Vzz_1e21_V_per_m2": 1.3, "asymmetry": 0.65, "Vzz_axis": "along c (towards a neighbouring Si)", "isotope": "45Sc", "quadrupole_coupling_size_MHz": 6.92, "highest_NQR_line_MHz": 1.42}, "Sc2": {"Vzz_1e21_V_per_m2": 1.79, "asymmetry": 0.37, "Vzz_axis": "along c", "isotope": "45Sc", "quadrupole_coupling_size_MHz": 9.51, "highest_NQR_line_MHz": 2.01}, "Fe1": {"Vzz_1e21_V_per_m2": 1.41, "asymmetry": 0.21}, "Fe2": {"Vzz_1e21_V_per_m2": -2.26, "asymmetry": 0.59}, "Si1": {"Vzz_1e21_V_per_m2": 3.8, "asymmetry": 0.6}, "Si2": {"Vzz_1e21_V_per_m2": -2.59, "asymmetry": 0.61}, "Si3": {"Vzz_1e21_V_per_m2": -6.52, "asymmetry": 0.54}, "Si4": {"Vzz_1e21_V_per_m2": -5.44, "asymmetry": 0.31}, "Si5": {"Vzz_1e21_V_per_m2": -2.9, "asymmetry": 0.39}}}, "ground_state": {"method": "r²SCAN", "program": "dft", "energy_above_hull_meV_per_atom": 39, "magnetic_order": "antiferromagnetic"}, "notes_on_the_results": {"notes": ["At Fe1, Fe2, Si1, Si2, Si3, Si4 and Si5, a coarser mesh of k-points may change the gradient by up to a quarter, or by 0.04 × 10²¹ V/m² where it is small.", "The remaining notes are on the crystal's structure and ground state.", "Another structure of this formula, one from the Materials Project in space group Cmce, lies 7 meV per atom below the crystal."]}, "run_times": {"this_property": ["r²SCAN single point with electric field gradients, 2 runs (48 atoms, spin-polarised): 5.1 min (96 k-points) and 8.0 min (160 k-points) on 16 vCPUs (AMD EPYC)."]}}